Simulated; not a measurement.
{"material": "amorphous Si₁O₁.₂₂N₀.₅₂ on 4H-SiC", "family": "amorphous insulators on GaN and silicon carbide", "design": {"channel": "4H-SiC", "host": "Si", "guest": "Si", "share": 0.4, "nitrogen": 0.3}, "what": "one periodic stack of amorphous Si₁O₁.₂₂N₀.₅₂ and 4H-SiC(0001), with two interfaces", "formula": "C120H24N24O58Si161", "method": "Quenched from the melt with the learned potential PET-MAD, and partly relaxed in r²SCAN with the channel's inner planes held. The barriers use this stack's line-up, HSE06 edges for the channel, and dielectric-dependent PBE0 edges for the vibrating glass. The channel is two mirrored halves, whose backs are capped with hydrogen and face each other across a gap.", "check_against_measurements": {"summary": "Barriers for holes were compared with 18 photoemission values from three groups, mostly of simple oxides on GaN. A change of insulator within one group's values was 0.63 eV off, against 1.03 eV for predicting no change, but among the metal oxides alone it was hardly better than predicting no change. Barriers for electrons failed the same check (1.6 eV off, no better than no change), and oxynitrides, the interface's own dipole and the other properties are unchecked.", "properties": {"barrier for holes": {"bar": "missed, with an error in a change of 0.63 eV, where 0.5 was allowed and predicting no change gives 1.03", "least_change_taken_as_resolved": "0.65 eV"}}, "failed": {"barrier for electrons": "an error in a change of 1.63 eV, against a bar of 0.50 and 1.60 for predicting no change"}}, "known_limit": "Against 12 measured cases on GaN and SiC, ten of this method's conduction edges were within about 0.8 eV, as often high as low. MgO's was about 3 eV too low, and that of an oxide of Al and Ti 1.5 eV too high. So a change in the barrier for electrons between insulators was no better than predicting none.", "caveats": ["By our own rule, a cell is partly crystallised if its cations' strongest Bragg peak is over half a perfect crystal's. Glassy ones have 0.15 to 0.4 of it, and some lie between.", "The hybrid's gaps of these glasses can miss those of real films by about 2 eV either way. Silica's is 9.9 eV against a measured 8.9 (Afanas'ev and Stesmans, 2000), and MgO's barriers on GaN are 2.3 eV for holes and 0.1 for electrons, against a measured 1.2 and 2.8 (Supardan and colleagues, 2019)."], "against_photoemission": "This very pair wasn't compared. In the check's SiO₂ on 4H-SiC, the insulator's conduction edge over the channel's valence edge is 0.13 eV above one group's measured value, and the barrier for holes is 0.88 eV above one group's measured value. Nitrogen moves the valence edge, and this design may miss by another amount.", "quench_ps": 13.8, "partly_crystallised": false, "strongest_bragg_peak_of_the_cations": 0.284, "barriers_ev": {"electrons": 2.478, "holes": 0.963}, "r2scan_gap_at_one_k_point_ev": 1.274, "largest_force_left_ev_angstrom": 0.088, "structure_from_learned_potential": {"lattice_angstrom": [[9.228, 5.328, 0.0], [-9.228, 5.328, 0.0], [0.0, 0.0, 46.336]], "sites_fractional": [["Si", 0.9925, 0.505, 0.5874], ["Si", 0.1552, 0.8283, 0.5914], ["Si", 0.9942, 0.9964, 0.5894], ["Si", 0.1595, 0.3348, 0.591], ["Si", 0.3242, 0.6674, 0.5891], ["Si", 0.3229, 0.1659, 0.5936], ["Si", 0.494, 0.5068, 0.5907], ["Si", 0.6709, 0.8413, 0.5931], ["Si", 0.4912, 0.9942, 0.5926], ["Si", 0.6549, 0.3222, 0.5924], ["Si", 0.8138, 0.6502, 0.5933], ["Si", 0.8392, 0.178, 0.5925], ["C", 0.1621, 0.6694, 0.5755], ["C", 0.3263, 0.9994, 0.5791], ["C", 0.1617, 0.1671, 0.5776], ["C", 0.3269, 0.5007, 0.5777], ["C", 0.4981, 0.8322, 0.579], ["C", 0.4925, 0.3333, 0.58], ["C", 0.6628, 0.6709, 0.5781], ["C", 0.8322, 0.0063, 0.5783], ["C", 0.6616, 0.1609, 0.5792], ["C", 0.8175, 0.4904, 0.5773], ["C", 0.9865, 0.8228, 0.5781], ["C", 0.998, 0.339, 0.5764], ["Si", 0.1663, 0.6678, 0.5359], ["Si", 0.332, 0.0002, 0.5377], ["Si", 0.1664, 0.1668, 0.5371], ["Si", 0.3321, 0.5, 0.5368], ["Si", 0.5003, 0.8335, 0.5374], ["Si", 0.4985, 0.3329, 0.5379], ["Si", 0.6669, 0.6682, 0.5373], ["Si", 0.8329, 0.0013, 0.5373], ["Si", 0.666, 0.1656, 0.5377], ["Si", 0.8297, 0.4981, 0.5368], ["Si", 0.997, 0.8303, 0.5373], ["Si", 0.9996, 0.3338, 0.5364], ["C", 0.1667, 0.5, 0.5236], ["C", 0.3333, 0.8333, 0.5236], ["C", 0.1667, 1.0, 0.5236], ["C", 0.3333, 0.3333, 0.5236], ["C", 0.5, 0.6667, 0.5236], ["C", 0.5, 0.1667, 0.5236], ["C", 0.6667, 0.5, 0.5236], ["C", 0.8333, 0.8333, 0.5236], ["C", 0.6667, 1.0, 0.5236], ["C", 0.8333, 0.3333, 0.5236], ["C", 0.0, 0.6667, 0.5236], ["C", 0.0, 0.1667, 0.5236], ["Si", 0.1667, 0.5, 0.4827], ["Si", 0.3333, 0.8333, 0.4827], ["Si", 0.1667, 1.0, 0.4827], ["Si", 0.3333, 0.3333, 0.4827], ["Si", 0.5, 0.6667, 0.4827], ["Si", 0.5, 0.1667, 0.4827], ["Si", 0.6667, 0.5, 0.4827], ["Si", 0.8333, 0.8333, 0.4827], ["Si", 0.6667, 1.0, 0.4827], ["Si", 0.8333, 0.3333, 0.4827], ["Si", 0.0, 0.6667, 0.4827], ["Si", 0.0, 0.1667, 0.4827], ["C", 0.1667, 0.6667, 0.4691], ["C", 0.3333, 0.0, 0.4691], ["C", 0.1667, 0.1667, 0.4691], ["C", 0.3333, 0.5, 0.4691], ["C", 0.5, 0.8333, 0.4691], ["C", 0.5, 0.3333, 0.4691], ["C", 0.6667, 0.6667, 0.4691], ["C", 0.8333, 0.0, 0.4691], ["C", 0.6667, 0.1667, 0.4691], ["C", 0.8333, 0.5, 0.4691], ["C", 0.0, 0.8333, 0.4691], ["C", 0.0, 0.3333, 0.4691], ["Si", 0.1667, 0.6667, 0.4284], ["Si", 0.3333, 0.0, 0.4284], ["Si", 0.1667, 0.1667, 0.4284], ["Si", 0.3333, 0.5, 0.4284], ["Si", 0.5, 0.8333, 0.4284], ["Si", 0.5, 0.3333, 0.4284], ["Si", 0.6667, 0.6667, 0.4284], ["Si", 0.8333, 0.0, 0.4284], ["Si", 0.6667, 0.1667, 0.4284], ["Si", 0.8333, 0.5, 0.4284], ["Si", 0.0, 0.8333, 0.4284], ["Si", 0.0, 0.3333, 0.4284], ["C", 1.0, 0.5, 0.4149], ["C", 0.1667, 0.8333, 0.4149], ["C", 0.0, 0.0, 0.4149], ["C", 0.1667, 0.3333, 0.4149], ["C", 0.3333, 0.6667, 0.4149], ["C", 0.3333, 0.1667, 0.4149], ["C", 0.5, 0.5, 0.4149], ["C", 0.6667, 0.8333, 0.4149], ["C", 0.5, 1.0, 0.4149], ["C", 0.6667, 0.3333, 0.4149], ["C", 0.8333, 0.6667, 0.4149], ["C", 0.8333, 0.1667, 0.4149], ["Si", 1.0, 0.5, 0.3741], ["Si", 0.1667, 0.8333, 0.3741], ["Si", 0.0, 0.0, 0.3741], ["Si", 0.1667, 0.3333, 0.3741], ["Si", 0.3333, 0.6667, 0.3741], ["Si", 0.3333, 0.1667, 0.3741], ["Si", 0.5, 0.5, 0.3741], ["Si", 0.6667, 0.8333, 0.3741], ["Si", 0.5, 1.0, 0.3741], ["Si", 0.6667, 0.3333, 0.3741], ["Si", 0.8333, 0.6667, 0.3741], ["Si", 0.8333, 0.1667, 0.3741], ["C", 0.1667, 0.6667, 0.3605], ["C", 0.3333, 0.0, 0.3605], ["C", 0.1667, 0.1667, 0.3605], ["C", 0.3333, 0.5, 0.3605], ["C", 0.5, 0.8333, 0.3605], ["C", 0.5, 0.3333, 0.3605], ["C", 0.6667, 0.6667, 0.3605], ["C", 0.8333, 0.0, 0.3605], ["C", 0.6667, 0.1667, 0.3605], ["C", 0.8333, 0.5, 0.3605], ["C", 0.0, 0.8333, 0.3605], ["C", 0.0, 0.3333, 0.3605], ["H", 0.1667, 0.6667, 0.3374], ["H", 0.3333, 0.0, 0.3374], ["H", 0.1667, 0.1667, 0.3374], ["H", 0.3333, 0.5, 0.3374], ["H", 0.5, 0.8333, 0.3374], ["H", 0.5, 0.3333, 0.3374], ["H", 0.6667, 0.6667, 0.3374], ["H", 0.8333, 0.0, 0.3374], ["H", 0.6667, 0.1667, 0.3374], ["H", 0.8333, 0.5, 0.3374], ["H", 0.0, 0.8333, 0.3374], ["H", 0.0, 0.3333, 0.3374], ["Si", 0.003, 0.51, 0.9969], ["Si", 0.1818, 0.8335, 0.9989], ["Si", 0.0053, 0.0135, 0.997], ["Si", 0.1752, 0.3359, 0.9986], ["Si", 0.3325, 0.6609, 0.0013], ["Si", 0.3374, 0.1662, 0.9999], ["Si", 0.5054, 0.5038, 0.0004], ["Si", 0.6633, 0.8323, 0.0016], ["Si", 0.5024, 0.004, 0.0015], ["Si", 0.6732, 0.3412, 0.9978], ["Si", 0.8359, 0.6731, 0.0016], ["Si", 0.8361, 0.1703, 0.0066], ["C", 0.1688, 0.6655, 0.0142], ["C", 0.3371, 0.0025, 0.0147], ["C", 0.1705, 0.1692, 0.0129], ["C", 0.3365, 0.498, 0.0146], ["C", 0.4986, 0.8343, 0.0139], ["C", 0.5041, 0.3345, 0.0125], ["C", 0.669, 0.6707, 0.0151], ["C", 0.8346, 0.0011, 0.013], ["C", 0.6698, 0.1721, 0.0131], ["C", 0.8358, 0.5038, 0.014], ["C", 0.01, 0.8427, 0.0102], ["C", 0.0049, 0.3377, 0.0112], ["Si", 0.1663, 0.6664, 0.0543], ["Si", 0.3332, 0.9999, 0.0548], ["Si", 0.1676, 0.1669, 0.0539], ["Si", 0.3337, 0.499, 0.0547], ["Si", 0.4988, 0.8327, 0.0547], ["Si", 0.5011, 0.3339, 0.0538], ["Si", 0.6664, 0.6665, 0.055], ["Si", 0.834, 0.9996, 0.0548], ["Si", 0.6669, 0.1683, 0.0549], ["Si", 0.8336, 0.5006, 0.0541], ["Si", 0.003, 0.8359, 0.0531], ["Si", 0.0016, 0.3352, 0.0541], ["C", 0.1667, 0.5, 0.0678], ["C", 0.3333, 0.8333, 0.0678], ["C", 0.1667, 1.0, 0.0678], ["C", 0.3333, 0.3333, 0.0678], ["C", 0.5, 0.6667, 0.0678], ["C", 0.5, 0.1667, 0.0678], ["C", 0.6667, 0.5, 0.0678], ["C", 0.8333, 0.8333, 0.0678], ["C", 0.6667, 1.0, 0.0678], ["C", 0.8333, 0.3333, 0.0678], ["C", 0.0, 0.6667, 0.0678], ["C", 0.0, 0.1667, 0.0678], ["Si", 0.1667, 0.5, 0.1087], ["Si", 0.3333, 0.8333, 0.1087], ["Si", 0.1667, 1.0, 0.1087], ["Si", 0.3333, 0.3333, 0.1087], ["Si", 0.5, 0.6667, 0.1087], ["Si", 0.5, 0.1667, 0.1087], ["Si", 0.6667, 0.5, 0.1087], ["Si", 0.8333, 0.8333, 0.1087], ["Si", 0.6667, 1.0, 0.1087], ["Si", 0.8333, 0.3333, 0.1087], ["Si", 0.0, 0.6667, 0.1087], ["Si", 0.0, 0.1667, 0.1087], ["C", 0.1667, 0.6667, 0.1223], ["C", 0.3333, 0.0, 0.1223], ["C", 0.1667, 0.1667, 0.1223], ["C", 0.3333, 0.5, 0.1223], ["C", 0.5, 0.8333, 0.1223], ["C", 0.5, 0.3333, 0.1223], ["C", 0.6667, 0.6667, 0.1223], ["C", 0.8333, 0.0, 0.1223], ["C", 0.6667, 0.1667, 0.1223], ["C", 0.8333, 0.5, 0.1223], ["C", 0.0, 0.8333, 0.1223], ["C", 0.0, 0.3333, 0.1223], ["Si", 0.1667, 0.6667, 0.163], ["Si", 0.3333, 0.0, 0.163], ["Si", 0.1667, 0.1667, 0.163], ["Si", 0.3333, 0.5, 0.163], ["Si", 0.5, 0.8333, 0.163], ["Si", 0.5, 0.3333, 0.163], ["Si", 0.6667, 0.6667, 0.163], ["Si", 0.8333, 0.0, 0.163], ["Si", 0.6667, 0.1667, 0.163], ["Si", 0.8333, 0.5, 0.163], ["Si", 0.0, 0.8333, 0.163], ["Si", 0.0, 0.3333, 0.163], ["C", 1.0, 0.5, 0.1765], ["C", 0.1667, 0.8333, 0.1765], ["C", 0.0, 0.0, 0.1765], ["C", 0.1667, 0.3333, 0.1765], ["C", 0.3333, 0.6667, 0.1765], ["C", 0.3333, 0.1667, 0.1765], ["C", 0.5, 0.5, 0.1765], ["C", 0.6667, 0.8333, 0.1765], ["C", 0.5, 1.0, 0.1765], ["C", 0.6667, 0.3333, 0.1765], ["C", 0.8333, 0.6667, 0.1765], ["C", 0.8333, 0.1667, 0.1765], ["Si", 1.0, 0.5, 0.2174], ["Si", 0.1667, 0.8333, 0.2174], ["Si", 0.0, 0.0, 0.2174], ["Si", 0.1667, 0.3333, 0.2174], ["Si", 0.3333, 0.6667, 0.2174], ["Si", 0.3333, 0.1667, 0.2174], ["Si", 0.5, 0.5, 0.2174], ["Si", 0.6667, 0.8333, 0.2174], ["Si", 0.5, 1.0, 0.2174], ["Si", 0.6667, 0.3333, 0.2174], ["Si", 0.8333, 0.6667, 0.2174], ["Si", 0.8333, 0.1667, 0.2174], ["C", 0.1667, 0.6667, 0.231], ["C", 0.3333, 0.0, 0.231], ["C", 0.1667, 0.1667, 0.231], ["C", 0.3333, 0.5, 0.231], ["C", 0.5, 0.8333, 0.231], ["C", 0.5, 0.3333, 0.231], ["C", 0.6667, 0.6667, 0.231], ["C", 0.8333, 0.0, 0.231], ["C", 0.6667, 0.1667, 0.231], ["C", 0.8333, 0.5, 0.231], ["C", 0.0, 0.8333, 0.231], ["C", 0.0, 0.3333, 0.231], ["H", 0.1667, 0.6667, 0.2541], ["H", 0.3333, 0.0, 0.2541], ["H", 0.1667, 0.1667, 0.2541], ["H", 0.3333, 0.5, 0.2541], ["H", 0.5, 0.8333, 0.2541], ["H", 0.5, 0.3333, 0.2541], ["H", 0.6667, 0.6667, 0.2541], ["H", 0.8333, 0.0, 0.2541], ["H", 0.6667, 0.1667, 0.2541], ["H", 0.8333, 0.5, 0.2541], ["H", 0.0, 0.8333, 0.2541], ["H", 0.0, 0.3333, 0.2541], ["N", 0.2427, 0.739, 0.6728], ["Si", 0.0769, 0.1112, 0.6895], ["N", 0.328, 0.9792, 0.918], ["O", 0.1914, 0.1445, 0.9214], ["O", 0.8171, 0.3039, 0.7721], ["O", 0.4899, 0.9306, 0.8318], ["N", 0.0365, 0.6344, 0.7812], ["O", 0.6284, 0.2844, 0.6279], ["O", 0.2119, 0.5613, 0.72], ["O", 0.5071, 0.0173, 0.9665], ["N", 0.0119, 0.2055, 0.6765], ["O", 0.1332, 0.4966, 0.8754], ["O", 0.3136, 0.9859, 0.8027], ["Si", 0.3317, 0.1346, 0.93], ["O", 0.2597, 0.9388, 0.8557], ["Si", 0.8706, 0.1108, 0.8454], ["O", 0.7834, 0.1972, 0.7222], ["Si", 0.3722, 0.4157, 0.6958], ["Si", 0.5372, 0.5893, 0.8392], ["O", 0.3289, 0.5169, 0.6781], ["O", 0.2585, 0.3257, 0.8773], ["O", 0.905, 0.9869, 0.8346], ["O", 0.7206, 0.3832, 0.8161], ["O", 0.4575, 0.1418, 0.6725], ["Si", 0.2118, 0.5698, 0.6854], ["Si", 0.1186, 0.9702, 0.7383], ["Si", 0.3863, 0.2361, 0.6624], ["O", 0.3385, 0.1489, 0.9651], ["O", 0.7612, 0.5995, 0.6281], ["N", 0.683, 0.7365, 0.9179], ["O", 0.7395, 0.9557, 0.6896], ["Si", 0.6197, 0.0591, 0.8511], ["Si", 0.2097, 0.4548, 0.745], ["O", 0.997, 0.421, 0.815], ["N", 0.2261, 0.695, 0.8269], ["Si", 0.1122, 0.6448, 0.6448], ["O", 0.3342, 0.4183, 0.7307], ["N", 0.997, 0.7905, 0.748], ["Si", 0.0718, 0.6735, 0.7453], ["O", 0.7001, 0.8664, 0.6283], ["Si", 0.7182, 0.6416, 0.8911], ["N", 0.4826, 0.9821, 0.6304], ["Si", 0.0175, 0.3068, 0.6495], ["O", 0.4946, 0.5309, 0.6256], ["Si", 0.2678, 0.6385, 0.8595], ["O", 0.2717, 0.2346, 0.6882], ["O", 0.3302, 0.636, 0.9668], ["Si", 0.3561, 0.9437, 0.8834], ["Si", 0.8114, 0.1517, 0.9063], ["O", 0.8453, 0.7478, 0.868], ["Si", 0.3694, 0.1047, 0.777], ["O", 0.6671, 0.7475, 0.8295], ["Si", 0.6698, 0.8395, 0.6633], ["O", 0.0002, 0.0618, 0.9628], ["O", 0.9569, 0.5069, 0.731], ["Si", 0.6673, 0.6177, 0.945], ["O", 0.502, 0.7913, 0.6656], ["O", 0.5102, 0.9676, 0.7096], ["O", 0.5192, 0.0801, 0.8751], ["N", 0.6952, 0.3617, 0.961], ["Si", 0.317, 0.8845, 0.8277], ["O", 0.3303, 0.7789, 0.8812], ["O", 0.2467, 0.9808, 0.7163], ["O", 0.8722, 0.2202, 0.6269], ["Si", 0.3447, 0.5077, 0.9489], ["Si", 0.8252, 0.317, 0.8071], ["N", 0.8187, 0.6656, 0.9652], ["Si", 0.3977, 0.4874, 0.8837], ["O", 0.2987, 0.684, 0.6244], ["O", 0.2344, 0.8327, 0.9653], ["N", 0.5078, 0.4151, 0.673], ["O", 0.49, 0.2731, 0.7828], ["O", 0.0429, 0.0508, 0.7223], ["Si", 0.684, 0.0686, 0.7], ["N", 0.5066, 0.5195, 0.9632], ["O", 0.1505, 0.3429, 0.6257], ["Si", 0.3669, 0.9406, 0.7281], ["O", 0.2487, 0.7786, 0.7406], ["Si", 0.3873, 0.8184, 0.6491], ["N", 0.2931, 0.1465, 0.6314], ["N", 0.7513, 0.0567, 0.874], ["N", 0.7406, 0.526, 0.9184], ["O", 0.741, 0.5604, 0.7761], ["Si", 0.8379, 0.8144, 0.836], ["Si", 0.9117, 0.6925, 0.7806], ["Si", 0.8998, 0.3348, 0.7413], ["O", 0.9893, 0.5464, 0.6208], ["O", 0.0033, 0.9865, 0.6241], ["N", 0.1956, 0.3443, 0.9614], ["O", 0.696, 0.1535, 0.6703], ["Si", 0.6195, 0.4247, 0.7962], ["O", 0.4836, 0.265, 0.9171], ["Si", 0.3796, 0.9011, 0.9446], ["O", 0.5257, 0.4821, 0.8133], ["Si", 0.573, 0.1428, 0.6493], ["O", 0.9165, 0.7757, 0.8103], ["N", 0.9982, 0.5314, 0.9614], ["Si", 0.6352, 0.8562, 0.9333], ["Si", 0.1259, 0.5699, 0.8005], ["O", 0.6575, 0.8229, 0.9668], ["O", 0.2162, 0.0812, 0.7645], ["N", 0.0009, 0.2345, 0.9108], ["Si", 0.8518, 0.5334, 0.9519], ["O", 0.0449, 0.319, 0.7445], ["N", 0.141, 0.8229, 0.6293], ["Si", 0.0918, 0.1967, 0.9389], ["O", 0.4743, 0.8368, 0.929], ["O", 0.6833, 0.6986, 0.6708], ["Si", 0.6191, 0.5587, 0.6495], ["O", 0.7452, 0.2626, 0.9107], ["Si", 0.1099, 0.3328, 0.8807], ["Si", 0.1331, 0.9747, 0.6404], ["O", 0.0897, 0.9801, 0.6732], ["N", 0.39, 0.5855, 0.8531], ["O", 0.4483, 0.0498, 0.7547], ["N", 0.064, 0.4797, 0.6638], ["N", 0.3668, 0.534, 0.9148], ["O", 0.2241, 0.5303, 0.7769], ["N", 0.7599, 0.1581, 0.8259], ["Si", 0.6522, 0.3313, 0.9249], ["O", 0.748, 0.0283, 0.9311], ["O", 0.0232, 0.2467, 0.8522], ["N", 0.5705, 0.526, 0.8717]]}, "structure_after_r2scan": {"lattice_angstrom": [[9.228, 5.328, 0.0], [-9.228, 5.328, 0.0], [0.0, 0.0, 46.336]], "sites_fractional": [["Si", 0.9938, 0.5035, 0.5877], ["Si", 0.156, 0.8269, 0.5913], ["Si", 0.9951, 0.9951, 0.5896], ["Si", 0.1603, 0.3336, 0.591], ["Si", 0.3255, 0.6663, 0.5889], ["Si", 0.324, 0.165, 0.5935], ["Si", 0.4951, 0.5056, 0.5908], ["Si", 0.671, 0.8394, 0.5928], ["Si", 0.4922, 0.9934, 0.5925], ["Si", 0.6565, 0.3219, 0.5924], ["Si", 0.8151, 0.6497, 0.5931], ["Si", 0.8404, 0.1763, 0.5927], ["C", 0.1629, 0.668, 0.5754], ["C", 0.3272, 0.9986, 0.579], ["C", 0.1622, 0.166, 0.5777], ["C", 0.3278, 0.4996, 0.5777], ["C", 0.4986, 0.8315, 0.5787], ["C", 0.4939, 0.3328, 0.58], ["C", 0.6634, 0.6696, 0.578], ["C", 0.833, 0.0047, 0.5784], ["C", 0.663, 0.1605, 0.5792], ["C", 0.8193, 0.4898, 0.5773], ["C", 0.9875, 0.8221, 0.578], ["C", 0.9986, 0.3377, 0.5764], ["Si", 0.1663, 0.6675, 0.5359], ["Si", 0.332, 0.9999, 0.5378], ["Si", 0.1663, 0.1667, 0.5372], ["Si", 0.3322, 0.4998, 0.5369], ["Si", 0.5005, 0.8333, 0.5374], ["Si", 0.4987, 0.3328, 0.5379], ["Si", 0.667, 0.668, 0.5373], ["Si", 0.8332, 0.0012, 0.5374], ["Si", 0.6664, 0.1654, 0.5378], ["Si", 0.8299, 0.4978, 0.5369], ["Si", 0.9969, 0.83, 0.5373], ["Si", 0.9997, 0.3337, 0.5365], ["C", 0.1667, 0.5, 0.5236], ["C", 0.3333, 0.8333, 0.5236], ["C", 0.1667, 1.0, 0.5236], ["C", 0.3333, 0.3333, 0.5236], ["C", 0.5, 0.6667, 0.5236], ["C", 0.5, 0.1667, 0.5236], ["C", 0.6667, 0.5, 0.5236], ["C", 0.8333, 0.8333, 0.5236], ["C", 0.6667, 1.0, 0.5236], ["C", 0.8333, 0.3333, 0.5236], ["C", 0.0, 0.6667, 0.5236], ["C", 0.0, 0.1667, 0.5236], ["Si", 0.1667, 0.5, 0.4827], ["Si", 0.3333, 0.8333, 0.4827], ["Si", 0.1667, 1.0, 0.4827], ["Si", 0.3333, 0.3333, 0.4827], ["Si", 0.5, 0.6667, 0.4827], ["Si", 0.5, 0.1667, 0.4827], ["Si", 0.6667, 0.5, 0.4827], ["Si", 0.8333, 0.8333, 0.4827], ["Si", 0.6667, 1.0, 0.4827], ["Si", 0.8333, 0.3333, 0.4827], ["Si", 0.0, 0.6667, 0.4827], ["Si", 0.0, 0.1667, 0.4827], ["C", 0.1667, 0.6667, 0.4691], ["C", 0.3333, 0.0, 0.4691], ["C", 0.1667, 0.1667, 0.4691], ["C", 0.3333, 0.5, 0.4691], ["C", 0.5, 0.8333, 0.4691], ["C", 0.5, 0.3333, 0.4691], ["C", 0.6667, 0.6667, 0.4691], ["C", 0.8333, 0.0, 0.4691], ["C", 0.6667, 0.1667, 0.4691], ["C", 0.8333, 0.5, 0.4691], ["C", 0.0, 0.8333, 0.4691], ["C", 0.0, 0.3333, 0.4691], ["Si", 0.1667, 0.6667, 0.4284], ["Si", 0.3333, 0.0, 0.4284], ["Si", 0.1667, 0.1667, 0.4284], ["Si", 0.3333, 0.5, 0.4284], ["Si", 0.5, 0.8333, 0.4284], ["Si", 0.5, 0.3333, 0.4284], ["Si", 0.6667, 0.6667, 0.4284], ["Si", 0.8333, 0.0, 0.4284], ["Si", 0.6667, 0.1667, 0.4284], ["Si", 0.8333, 0.5, 0.4284], ["Si", 0.0, 0.8333, 0.4284], ["Si", 0.0, 0.3333, 0.4284], ["C", 1.0, 0.5, 0.4149], ["C", 0.1667, 0.8333, 0.4149], ["C", 0.0, 0.0, 0.4149], ["C", 0.1667, 0.3333, 0.4149], ["C", 0.3333, 0.6667, 0.4149], ["C", 0.3333, 0.1667, 0.4149], ["C", 0.5, 0.5, 0.4149], ["C", 0.6667, 0.8333, 0.4149], ["C", 0.5, 1.0, 0.4149], ["C", 0.6667, 0.3333, 0.4149], ["C", 0.8333, 0.6667, 0.4149], ["C", 0.8333, 0.1667, 0.4149], ["Si", 1.0, 0.5, 0.3741], ["Si", 0.1667, 0.8333, 0.3741], ["Si", 0.0, 0.0, 0.3741], ["Si", 0.1667, 0.3333, 0.3741], ["Si", 0.3333, 0.6667, 0.3741], ["Si", 0.3333, 0.1667, 0.3741], ["Si", 0.5, 0.5, 0.3741], ["Si", 0.6667, 0.8333, 0.3741], ["Si", 0.5, 1.0, 0.3741], ["Si", 0.6667, 0.3333, 0.3741], ["Si", 0.8333, 0.6667, 0.3741], ["Si", 0.8333, 0.1667, 0.3741], ["C", 0.1667, 0.6667, 0.3605], ["C", 0.3333, 0.0, 0.3605], ["C", 0.1667, 0.1667, 0.3605], ["C", 0.3333, 0.5, 0.3605], ["C", 0.5, 0.8333, 0.3605], ["C", 0.5, 0.3333, 0.3605], ["C", 0.6667, 0.6667, 0.3605], ["C", 0.8333, 0.0, 0.3605], ["C", 0.6667, 0.1667, 0.3605], ["C", 0.8333, 0.5, 0.3605], ["C", 0.0, 0.8333, 0.3605], ["C", 0.0, 0.3333, 0.3605], ["H", 0.1667, 0.6667, 0.3374], ["H", 0.3333, 0.0, 0.3374], ["H", 0.1667, 0.1667, 0.3374], ["H", 0.3333, 0.5, 0.3374], ["H", 0.5, 0.8333, 0.3374], ["H", 0.5, 0.3333, 0.3374], ["H", 0.6667, 0.6667, 0.3374], ["H", 0.8333, 0.0, 0.3374], ["H", 0.6667, 0.1667, 0.3374], ["H", 0.8333, 0.5, 0.3374], ["H", 0.0, 0.8333, 0.3374], ["H", 0.0, 0.3333, 0.3374], ["Si", 0.0052, 0.5102, 0.997], ["Si", 0.1836, 0.8324, 0.9987], ["Si", 0.0072, 0.0122, 0.9972], ["Si", 0.1768, 0.3348, 0.9985], ["Si", 0.3342, 0.66, 0.0011], ["Si", 0.3389, 0.1645, 0.9999], ["Si", 0.5072, 0.5023, 0.0004], ["Si", 0.6656, 0.8313, 0.0015], ["Si", 0.5041, 0.0025, 0.0014], ["Si", 0.675, 0.3389, 0.998], ["Si", 0.8373, 0.6721, 0.0017], ["Si", 0.8377, 0.1692, 0.0063], ["C", 0.171, 0.6651, 0.0142], ["C", 0.3388, 0.0015, 0.0146], ["C", 0.1726, 0.1683, 0.013], ["C", 0.3383, 0.4975, 0.0146], ["C", 0.5007, 0.8333, 0.0137], ["C", 0.5054, 0.333, 0.0125], ["C", 0.6705, 0.6697, 0.0152], ["C", 0.8361, 0.0003, 0.0131], ["C", 0.6714, 0.1703, 0.0133], ["C", 0.8373, 0.5028, 0.0141], ["C", 0.0115, 0.8417, 0.0102], ["C", 0.0065, 0.3372, 0.0111], ["Si", 0.1667, 0.6663, 0.0542], ["Si", 0.3333, 0.9995, 0.0545], ["Si", 0.1681, 0.1668, 0.0538], ["Si", 0.334, 0.4988, 0.0545], ["Si", 0.4989, 0.8324, 0.0544], ["Si", 0.5012, 0.3336, 0.0537], ["Si", 0.6664, 0.6663, 0.0549], ["Si", 0.8339, 0.9995, 0.0548], ["Si", 0.6669, 0.1678, 0.0549], ["Si", 0.8337, 0.5003, 0.054], ["Si", 0.0035, 0.8358, 0.053], ["Si", 0.0014, 0.3348, 0.054], ["C", 0.1667, 0.5, 0.0678], ["C", 0.3333, 0.8333, 0.0678], ["C", 0.1667, 1.0, 0.0678], ["C", 0.3333, 0.3333, 0.0678], ["C", 0.5, 0.6667, 0.0678], ["C", 0.5, 0.1667, 0.0678], ["C", 0.6667, 0.5, 0.0678], ["C", 0.8333, 0.8333, 0.0678], ["C", 0.6667, 1.0, 0.0678], ["C", 0.8333, 0.3333, 0.0678], ["C", 0.0, 0.6667, 0.0678], ["C", 0.0, 0.1667, 0.0678], ["Si", 0.1667, 0.5, 0.1087], ["Si", 0.3333, 0.8333, 0.1087], ["Si", 0.1667, 1.0, 0.1087], ["Si", 0.3333, 0.3333, 0.1087], ["Si", 0.5, 0.6667, 0.1087], ["Si", 0.5, 0.1667, 0.1087], ["Si", 0.6667, 0.5, 0.1087], ["Si", 0.8333, 0.8333, 0.1087], ["Si", 0.6667, 1.0, 0.1087], ["Si", 0.8333, 0.3333, 0.1087], ["Si", 0.0, 0.6667, 0.1087], ["Si", 0.0, 0.1667, 0.1087], ["C", 0.1667, 0.6667, 0.1223], ["C", 0.3333, 0.0, 0.1223], ["C", 0.1667, 0.1667, 0.1223], ["C", 0.3333, 0.5, 0.1223], ["C", 0.5, 0.8333, 0.1223], ["C", 0.5, 0.3333, 0.1223], ["C", 0.6667, 0.6667, 0.1223], ["C", 0.8333, 0.0, 0.1223], ["C", 0.6667, 0.1667, 0.1223], ["C", 0.8333, 0.5, 0.1223], ["C", 0.0, 0.8333, 0.1223], ["C", 0.0, 0.3333, 0.1223], ["Si", 0.1667, 0.6667, 0.163], ["Si", 0.3333, 0.0, 0.163], ["Si", 0.1667, 0.1667, 0.163], ["Si", 0.3333, 0.5, 0.163], ["Si", 0.5, 0.8333, 0.163], ["Si", 0.5, 0.3333, 0.163], ["Si", 0.6667, 0.6667, 0.163], ["Si", 0.8333, 0.0, 0.163], ["Si", 0.6667, 0.1667, 0.163], ["Si", 0.8333, 0.5, 0.163], ["Si", 0.0, 0.8333, 0.163], ["Si", 0.0, 0.3333, 0.163], ["C", 1.0, 0.5, 0.1765], ["C", 0.1667, 0.8333, 0.1765], ["C", 0.0, 0.0, 0.1765], ["C", 0.1667, 0.3333, 0.1765], ["C", 0.3333, 0.6667, 0.1765], ["C", 0.3333, 0.1667, 0.1765], ["C", 0.5, 0.5, 0.1765], ["C", 0.6667, 0.8333, 0.1765], ["C", 0.5, 1.0, 0.1765], ["C", 0.6667, 0.3333, 0.1765], ["C", 0.8333, 0.6667, 0.1765], ["C", 0.8333, 0.1667, 0.1765], ["Si", 1.0, 0.5, 0.2174], ["Si", 0.1667, 0.8333, 0.2174], ["Si", 0.0, 0.0, 0.2174], ["Si", 0.1667, 0.3333, 0.2174], ["Si", 0.3333, 0.6667, 0.2174], ["Si", 0.3333, 0.1667, 0.2174], ["Si", 0.5, 0.5, 0.2174], ["Si", 0.6667, 0.8333, 0.2174], ["Si", 0.5, 1.0, 0.2174], ["Si", 0.6667, 0.3333, 0.2174], ["Si", 0.8333, 0.6667, 0.2174], ["Si", 0.8333, 0.1667, 0.2174], ["C", 0.1667, 0.6667, 0.231], ["C", 0.3333, 0.0, 0.231], ["C", 0.1667, 0.1667, 0.231], ["C", 0.3333, 0.5, 0.231], ["C", 0.5, 0.8333, 0.231], ["C", 0.5, 0.3333, 0.231], ["C", 0.6667, 0.6667, 0.231], ["C", 0.8333, 0.0, 0.231], ["C", 0.6667, 0.1667, 0.231], ["C", 0.8333, 0.5, 0.231], ["C", 0.0, 0.8333, 0.231], ["C", 0.0, 0.3333, 0.231], ["H", 0.1667, 0.6667, 0.2541], ["H", 0.3333, 0.0, 0.2541], ["H", 0.1667, 0.1667, 0.2541], ["H", 0.3333, 0.5, 0.2541], ["H", 0.5, 0.8333, 0.2541], ["H", 0.5, 0.3333, 0.2541], ["H", 0.6667, 0.6667, 0.2541], ["H", 0.8333, 0.0, 0.2541], ["H", 0.6667, 0.1667, 0.2541], ["H", 0.8333, 0.5, 0.2541], ["H", 0.0, 0.8333, 0.2541], ["H", 0.0, 0.3333, 0.2541], ["N", 0.246, 0.735, 0.6725], ["Si", 0.0834, 0.1087, 0.6899], ["N", 0.3328, 0.9749, 0.9178], ["O", 0.1953, 0.1399, 0.9216], ["O", 0.8266, 0.2991, 0.7724], ["O", 0.4998, 0.9245, 0.8319], ["N", 0.0474, 0.6311, 0.7815], ["O", 0.6295, 0.2826, 0.628], ["O", 0.2181, 0.558, 0.7199], ["O", 0.511, 0.0161, 0.9664], ["N", 0.0169, 0.2017, 0.6767], ["O", 0.1414, 0.4926, 0.8756], ["O", 0.325, 0.981, 0.8025], ["Si", 0.3361, 0.1299, 0.93], ["O", 0.2691, 0.934, 0.8554], ["Si", 0.8806, 0.1053, 0.8459], ["O", 0.7919, 0.1961, 0.722], ["Si", 0.3776, 0.4134, 0.6957], ["Si", 0.547, 0.5847, 0.8398], ["O", 0.332, 0.5125, 0.6779], ["O", 0.267, 0.3223, 0.8782], ["O", 0.9161, 0.9817, 0.8354], ["O", 0.732, 0.378, 0.8167], ["O", 0.4603, 0.1387, 0.6726], ["Si", 0.2156, 0.5664, 0.6854], ["Si", 0.1276, 0.9681, 0.7388], ["Si", 0.3904, 0.2334, 0.6622], ["O", 0.341, 0.1447, 0.965], ["O", 0.7626, 0.5975, 0.6277], ["N", 0.6896, 0.7344, 0.9179], ["O", 0.7449, 0.9547, 0.6889], ["Si", 0.6291, 0.0525, 0.8513], ["Si", 0.2184, 0.4524, 0.7449], ["O", 0.0075, 0.4151, 0.8151], ["N", 0.2353, 0.6897, 0.827], ["Si", 0.116, 0.6417, 0.6448], ["O", 0.3443, 0.4184, 0.7306], ["N", 0.0072, 0.7883, 0.7487], ["Si", 0.0816, 0.6713, 0.7457], ["O", 0.7005, 0.8633, 0.628], ["Si", 0.7263, 0.6378, 0.8915], ["N", 0.4857, 0.9808, 0.6304], ["Si", 0.0208, 0.3026, 0.6498], ["O", 0.4968, 0.5303, 0.6256], ["Si", 0.2762, 0.6335, 0.8595], ["O", 0.2765, 0.2317, 0.6884], ["O", 0.3315, 0.6331, 0.9666], ["Si", 0.3642, 0.9389, 0.8832], ["Si", 0.8182, 0.1477, 0.9064], ["O", 0.8555, 0.7419, 0.8687], ["Si", 0.3797, 0.1017, 0.7772], ["O", 0.6773, 0.7432, 0.8304], ["Si", 0.6721, 0.8372, 0.6629], ["O", 0.0031, 0.0604, 0.9631], ["O", 0.9657, 0.5042, 0.7315], ["Si", 0.6691, 0.6156, 0.9452], ["O", 0.5048, 0.7897, 0.6656], ["O", 0.518, 0.966, 0.7095], ["O", 0.5281, 0.0742, 0.8751], ["N", 0.7011, 0.3576, 0.9611], ["Si", 0.3272, 0.879, 0.8275], ["O", 0.3377, 0.7738, 0.8813], ["O", 0.2547, 0.9784, 0.7165], ["O", 0.8752, 0.216, 0.6271], ["Si", 0.3482, 0.5057, 0.9488], ["Si", 0.8355, 0.3109, 0.8073], ["N", 0.8192, 0.6617, 0.9653], ["Si", 0.4061, 0.4845, 0.8841], ["O", 0.3024, 0.6835, 0.6242], ["O", 0.2399, 0.8314, 0.9655], ["N", 0.5115, 0.4125, 0.6726], ["O", 0.5012, 0.2696, 0.7832], ["O", 0.051, 0.0482, 0.7228], ["Si", 0.6911, 0.0683, 0.6998], ["N", 0.5089, 0.5175, 0.9633], ["O", 0.1529, 0.3409, 0.6257], ["Si", 0.3753, 0.9386, 0.7282], ["O", 0.2583, 0.7763, 0.7406], ["Si", 0.3903, 0.817, 0.6491], ["N", 0.2956, 0.1446, 0.6314], ["N", 0.7599, 0.0504, 0.8745], ["N", 0.7452, 0.5216, 0.9188], ["O", 0.7517, 0.5553, 0.7767], ["Si", 0.8481, 0.8091, 0.8368], ["Si", 0.9221, 0.6884, 0.7812], ["Si", 0.9087, 0.3319, 0.7415], ["O", 0.9927, 0.5442, 0.621], ["O", 0.0066, 0.9834, 0.6243], ["N", 0.1998, 0.342, 0.9614], ["O", 0.7002, 0.1539, 0.6703], ["Si", 0.6313, 0.42, 0.7969], ["O", 0.4892, 0.2603, 0.9174], ["Si", 0.3845, 0.8983, 0.9446], ["O", 0.5378, 0.4766, 0.8144], ["Si", 0.5764, 0.1411, 0.6493], ["O", 0.9261, 0.7694, 0.8112], ["N", 0.0038, 0.5359, 0.9616], ["Si", 0.642, 0.8549, 0.9332], ["Si", 0.1353, 0.5645, 0.8005], ["O", 0.6629, 0.8199, 0.9667], ["O", 0.2266, 0.0794, 0.7648], ["N", 0.0076, 0.2319, 0.9111], ["Si", 0.8546, 0.5315, 0.9521], ["O", 0.0538, 0.3158, 0.7445], ["N", 0.1442, 0.8208, 0.6294], ["Si", 0.097, 0.1936, 0.9391], ["O", 0.481, 0.8355, 0.9292], ["O", 0.6853, 0.6963, 0.6705], ["Si", 0.6216, 0.5565, 0.6493], ["O", 0.7507, 0.2581, 0.9106], ["Si", 0.1181, 0.3293, 0.8811], ["Si", 0.1366, 0.9724, 0.6406], ["O", 0.0943, 0.977, 0.6735], ["N", 0.3982, 0.5801, 0.8531], ["O", 0.4581, 0.0483, 0.7546], ["N", 0.0681, 0.4762, 0.6638], ["N", 0.3737, 0.534, 0.9148], ["O", 0.2344, 0.5274, 0.7767], ["N", 0.7701, 0.1522, 0.8262], ["Si", 0.6584, 0.3272, 0.9251], ["O", 0.7548, 0.0273, 0.9318], ["O", 0.0322, 0.2417, 0.8528], ["N", 0.5787, 0.5224, 0.8725]]}, "definitions": "The barrier for holes is the channel's valence edge less the insulator's, and that for electrons is the insulator's conduction edge less the channel's. By our own rule, the glass's valence edge passes over one filled level for every 20 anions, which in oxides usually puts it 0.2 to 0.7 eV under the highest, and with nitrogen can put it further. Its conduction edge passes over up to as many empty levels that are spread over fewer than ten atoms.", "run_times": ["r²SCAN and HSE06 on the channel's crystal (8 atoms): 8 s on 16 vCPUs (Intel Xeon).", "melt, quench and vibrations of the glass with PET-MAD, 6 runs (118 atoms): 2,823 to 2,901 s each on 4 vCPUs (AMD EPYC).", "r²SCAN relaxation of the glass in the DFT code, 6 runs (118 atoms): 81 to 374 s each on 16 vCPUs (AMD EPYC, Intel Xeon).", "levels of the glass in the DFT code, once with HSE06 and twice with dielectric-dependent PBE0, 6 runs (118 atoms): 159 to 203 s each on 16 vCPUs (AMD EPYC).", "melt and quench of the insulator on the channel with PET-MAD, 10 runs (291 atoms): 828 to 2,012 s each on 16 vCPUs (AMD EPYC, Intel Xeon).", "r²SCAN relaxation of the stack in the DFT code, 10 runs (387 atoms): 128 to 334 s each on 16 vCPUs (AMD EPYC, Intel Xeon)."]}